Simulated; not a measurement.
{"formula": "Zn2SnSiP4", "space_group": "I-4", "property": "surface energy and band edges", "of": {"face": "(0 0 1)", "terminations": ["half a plane of P, with ZnSi at 1.27 Å beneath it as cut", "half a plane of P, with ZnSn at 1.45 Å beneath it as cut"]}, "method": {"name": "r²SCAN on a slab, with HSE06 for the band edges that are marked so", "program": "dft", "known_error": "In our tests on ten faces, ionisation energies were on average 0.4 eV off in HSE06 and 0.8 in r²SCAN, and up to 1.1 and 1.7 too low (MgO), and seven faces' affinities 0.3 and 0.4 eV off on average, and up to 0.9 and 1.2; the surface energy is untested."}, "notes": ["The band edges are the crystal's own, and leave out the face's states in the gap, which either side may hold.", "The cut leaves half of one plane on each side, and a face that ends in a whole plane can have very different values.", "The cut breaks 6.6 Zn–P (2.36 to 2.39 Å), 3.3 Si–P (2.26 Å) and 3.3 Sn–P (2.51 Å) bonds per nm², for the two new faces together.", "The slab's two sides differ, so its energy and stress are their means, and any pair of numbers is in the order of the terminations.", "The slab is bare and stoichiometric. A learned potential (PET-OMat) chose its cut and starting positions, from which r²SCAN relaxed it, with its middle held. A reconstruction may have been missed.", "The values leave out spin–orbit coupling.", "The remaining notes are on the crystal's structure and ground state.", "The gap in r²SCAN is typically 20 to 30% too narrow, by our tests."], "structure": {"cell": {"a": 5.512, "c": 10.9}, "sites": [["Zn", "2a", 0, 0, 0], ["Zn", "2c", 0, 0.5, 0.25], ["Sn", "2b", 0, 0, 0.5], ["Si", "2d", 0, 0.5, 0.75], ["P", "8g", 0.2284, 0.2482, 0.8667]], "relaxed_in": "r²SCAN", "starting_structure": "a calculated one from the Open Quantum Materials Database", "slab": {"atoms": 64, "thickness_A": 21.8, "surface_cell": {"a": 5.51, "b": 11.02, "gamma": 90.0}}}, "values": {"mean_surface_energy_J_per_m2": 1.06, "ionisation_energy_eV": [5.87, 5.51], "electron_affinity_eV": [4.4, 4.05], "ionisation_energy_hse06_eV": [6.15, 5.75], "electron_affinity_hse06_eV": [4.2, 3.81], "filled_surface_states_above_valence_top_eV": 0.2, "empty_surface_states_below_conduction_bottom_eV": 0.51, "mean_tensile_surface_stress_averaged_over_directions_N_per_m": 1.2, "outer_atoms_move_out_from_slab_middle_A": [{"P": 0.08}, {"P": 0.01}]}, "ground_state": {"method": "r²SCAN", "program": "dft", "energy_above_hull_meV_per_atom": 9, "magnetic_order": "none"}, "notes_on_the_results": {"notes": ["Relaxing forms new P–P bonds of 2.23 Å.", "Another cut of this face gives 1.07 J/m², as the mean of its two sides."]}, "run_times": {"this_property": ["The learned potential PET-OMat, first guess at the structure, which DFT may not use (8 atoms): 10 s on 4 vCPUs (Intel Xeon).", "The learned potential PET-OMat, screening and relaxations of candidate slabs, 3 runs (at most 128 atoms): from 62 s (1 face) to 3.4 min (14 faces) on 16 vCPUs, summing to 5.9 min.", "r²SCAN single point, 24 runs: from 14 s (32 atoms, 16 k-points, cell with vacuum) to 5.1 min (80 atoms, 50 k-points, cell with vacuum) on 16 vCPUs (AMD EPYC), summing to 28 min.", "r²SCAN single point, 9 runs: from 8 s (8 atoms, 63 k-points) to 5.0 min (16 atoms, 700 k-points) on 4 vCPUs, summing to 7.2 min.", "r²SCAN relaxation in a fixed cell (24 atoms, 9 k-points, cell with vacuum, 5 steps): 36 s on 4 vCPUs (AMD EPYC 9R45).", "r²SCAN relaxation in a fixed cell, 11 runs (cell with vacuum): from 22 s (24 atoms, 9 k-points, 7 steps) to 4.7 min (80 atoms, 21 k-points, 7 steps) on 16 vCPUs (AMD EPYC), summing to 15 min.", "r²SCAN single point with band energies, 3 runs (cell with vacuum): from 45 s (40 atoms, 9 k-points, bands at 20 k-points) to 2.3 min (64 atoms, 18 k-points, bands at 22 k-points) on 16 vCPUs (AMD EPYC), summing to 4.6 min.", "r²SCAN single point with band energies, 2 runs (8 atoms, bands at 1 k-point): 5 s (4×4×4 k-mesh) and 6 s (5×5×5 k-mesh) on 4 vCPUs (AMD EPYC).", "HSE06 single point with band energies (8 atoms, 5×5×5 k-mesh, bands at 6 k-points): 31 s on 16 vCPUs (Intel Xeon).", "HSE06 single point, 5 runs (cell with vacuum): from 2.1 min (24 atoms, 4 k-points) to 54 min (48 atoms, 8 k-points) on 16 vCPUs (AMD EPYC), summing to 1.8 h.", "Together these used 44 vCPU-hours.", "These runs were for 6 cuts of its faces together."]}}